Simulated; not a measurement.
{"formula": "Cr3C2", "space_group": "Pnma", "property": "a calculation that gave no result", "of": "relaxed structure and ground state", "method": {"name": "r²SCAN", "program": "ABINIT 10.8.3", "in_general": "The crystal is relaxed with density functional theory in ABINIT, a plane-wave PAW code, using r²SCAN, a meta-GGA functional, with spin. DFT starts from a learned potential's guess (PET-MAD or PET-OMat) where that lies near the starting structure, and from the starting structure too where the guess goes far. A few collinear magnetic orders are tried wherever a moment survives, and the relaxation keeps the starting symmetry unless such an order lowers it. All this is at 0 K, for perfectly ordered crystals, without zero-point energy, spin–orbit coupling, a Hubbard U or long-range dispersion forces. ABINIT's PAW files are the JTH set, which was made with PBE."}, "notes": ["Its times may leave out other runs that it had begun."], "structure": {"relaxed_in": null, "starting_structure": "a measured one from the Crystallography Open Database", "before_relaxation": {"space_group": "Pnma", "cell": {"a": 5.533, "b": 2.829, "c": 11.472}, "sites": [["Cr", "4c", 0.0163, 0.25, 0.0983], ["Cr", "4c", 0.1808, 0.25, 0.7265], ["Cr", "4c", 0.3691, 0.25, 0.9313], ["C", "4c", 0.0993, 0.25, 0.2939], ["C", "4c", 0.2404, 0.25, 0.5469]]}}, "notes_on_the_results": {"notes": ["It was stopped before it finished."]}, "run_times": {"this_calculation": ["ABINIT, r²SCAN single point, 50 runs: from 11 min (20 atoms, 288 k-points) to 7.2 h (20 atoms, 140 k-points, spin-polarised, light settings) on 16 vCPUs, summing to 126 h.", "The learned potential PET-OMat, finite-difference Hessian to precondition DFT's relaxation, 2 runs (20 atoms): 9 s each on 4 vCPUs (Intel Xeon).", "ABINIT, r²SCAN relaxation, 2 runs (20 atoms, 112 k-points, spin-polarised, 4 steps): 4.6 to 6.3 h each on 16 vCPUs (AMD EPYC).", "ABINIT, r²SCAN single point, with its SCF unconverged, 11 runs (20 atoms, spin-polarised, light settings): from 4.8 h to 7.8 h (both of those: 128 k-points) on 16 vCPUs, summing to 70 h.", "ABINIT, r²SCAN single point, unfinished, 6 runs (spin-polarised, light settings): from 8.0 h (20 atoms, 140 k-points) to 8.0 h (40 atoms, 64 k-points) on 16 vCPUs, summing to 48 h.", "ABINIT, check of an input that wasn't run, unfinished, 10 runs: 1 to 4 s each on 16 vCPUs, summing to 17 s.", "Together these used 4088 vCPU-hours."]}}